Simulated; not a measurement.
{"film": "amorphous In–Ga–Zn oxide (In:Ga:Zn = 5:1:3)", "defect": "one H in an oxygen vacancy", "method": "Plane-wave PAW DFT in VASP 6.6.1, with the potentials In_d, Ga_d_GW, Zn, O and H, at 450 eV, in a periodic amorphous cell of about 72 metal atoms, made self-consistent at the one k-point (¼, ¼, ¼). Each run begins with a rough one in PBEsol, which in a charged cell gives a BRMIX warning, as it starts from neutral atoms. Every run is a single point at a structure that r²SCAN relaxed in our DFT code, in a cell that a learned potential had quenched. A defect's structure is a minimum from a search about one site. It needn't be the lowest there, nor its charge the stable one. The cell has one defect for about 100 O, and a uniform background cancels any charge. Its O are matched to the perfect film's by the least movement, which also names any vacant site, and a distance from the defect is from the nearest of that site and its H. r²SCAN and LAK are meta-GGAs, and HSE06 is a screened hybrid. A shift is a core electron's binding energy, as XPS sees it, less its element's mean in the perfect cell. An initial-state shift has no hole, and is that of the depth of r²SCAN's 1s level, for the metals too. A shift with the hole comes from the cost in total energy of taking an electron from one atom's O 1s, In 3d, Ga 2p or Zn 2p shell and out of the cell, while the valence electrons relax, without spin, and the atoms and the other core electrons are held. That cost less the 1s level's depth is set against its mean over eight O, or two atoms of that metal, drawn at random from the perfect cell, and the difference is added to the initial-state shift. A defect's cell is aligned with the perfect one on the levels of the half of the atoms that lie furthest from the defect. The atoms described are any hydroxyl's O, the nearest metal to any H on metal and, where electrons are trapped, the nearby metal or pair of metals whose spheres gain most s electrons in r²SCAN. Beside an H, those must also match the metals that hold the electrons in our DFT code. If that leaves no O or no metal, the most changed one is added, which is that within 4 Å whose 1s level the defect moves most, up or down. In, Ga and Zn count as bonded to O within 2.65, 2.35 and 2.5 Å, and to H within 2.45, 2.2 and 2.25, and H to O within 1.3.", "film's_making": "The film is modelled by 6 cubic, periodic and stoichiometric cells of 168 atoms, with no surface and no hydrogen of their own. A learned potential cooled each from a melt, at 10 K/ps from 1,900 to 700 K, at no pressure. 2 more of this film's cells were dropped for beginning to crystallise. r²SCAN relaxed the cells to zero pressure, though a cube keeps a shear stress of about 1 GPa, and aged them: it put a vacancy (neutral, and +2) or a proton at each O, or a hydride beside each metal atom, relaxed, undid that and relaxed again, and kept any form that was over 0.04 eV lower with no O–O or metal–metal bond. A wider search can still find lower ones. A sputtered or ALD film isn't made so, and its structure may differ.", "known_errors": "An initial-state shift can have the wrong sign beside a defect: in our first 450 or so defects, r²SCAN's hole added 0.4 to 1.0 eV at a hydroxyl, and took 0.3 to 1.0 eV from a metal with trapped electrons, 0.2 ± 0.1 from a hydride's metal and 0.1 ± 0.2 from an O beside a vacancy. Beside a charged defect that was alone, with no free carriers, the shifts would be roughly 0.2 eV higher for each positive charge and lower for each negative one, which can be 100% of them, and that isn't added. The few drawn atoms leave the zero of the shifts with a hole unsure by about 0.04 eV, or 8% of a shift of 0.5 eV. In five defects' cells, a cutoff of 600 eV or four k-points moved r²SCAN's shifts by at most 0.01 eV, or 2% of their mean size. Between gases, such shifts were within about 5% of those of PySCF with all electrons, though each metal had only two or three gases. No larger cell was tried, and no second code has repeated a film.", "lab_check": "Against hydroxyls' measured O 1s shifts in eight crystalline hydroxides and oxyhydroxides, r²SCAN's were 14% (0.16 eV) off on average, mostly too small, which passes our bar of 25%. LAK's and HSE06's were 12% off. In amorphous InGaZnO₄, ZnGa₂O₄ and ZnAl₂O₄, seven separations of O 1s from a metal's line, less the same in that metal's own oxide, were 92% (0.23 eV) off in r²SCAN, which misses that bar, though the sources themselves scatter by 0.1 to 0.3 eV. The shifts of metal–metal bonds in GaSe and InSe had the right sign and were 33% too small, but are too few for a test. No shift at a vacancy or a hydride was checked.", "series": "XPS shifts: single H atoms in oxygen vacancies in amorphous In–Ga–Zn oxide (In:Ga:Zn = 5:1:3)", "cell": {"name": "cell 6, site 143, from a later search", "atoms_with_no_defect": "In40 Ga8 Zn24 O96", "side_Å": 12.89, "film's_density_g/cm³": 6.31}, "charge": "−1", "hydrogen_is": "H on metal", "metals_about_the_vacant_site_in_the_perfect_film": "In2Zn2", "atoms_within_4_Å_of_the_defect_or_described_below,_by_their_numbers_in_this_cell,_xyz_in_Å": "the vacant site: 0.96 0.61 1.26; H 167: 0.00 0.00 0.00; In 19: 1.86 -0.44 2.05; Zn 55: -1.13 0.16 1.18; Zn 64: -0.21 0.05 -1.71; In 39: 1.02 2.25 2.43; O 90: -0.52 -0.87 2.73; O 141: -0.80 -1.87 -1.64; O 96: 0.06 2.11 -1.74; O 147: 3.74 -0.13 0.75; O 142: -1.70 2.00 1.37; O 144: -2.31 0.54 -1.80; O 161: 2.40 -1.16 -1.37; O 103: 1.70 -2.31 0.98; O 101: -2.76 -0.92 0.96; In 13: -2.01 2.32 -0.72; In 12: 0.97 -2.86 -1.02; O 74: 1.74 3.93 1.03; O 162: -0.22 1.72 4.27; In 2: -2.84 -1.73 -1.13; Zn 69: 1.11 3.45 -0.83; O 125: 3.54 -0.61 3.35; Ga 47: -0.61 -0.09 4.37; O 83: 2.46 2.45 3.93; O 105: 0.73 0.01 -3.55; In 23: 3.72 0.66 -1.21; O 120: 3.10 2.67 -1.05; O 164: 0.01 4.03 2.86; Zn 70: -2.00 -2.23 2.55", "about_this_form": ["Its H is bonded as at charge +1, and metals nearby trap the two further electrons. Except in Ga-rich films with no In, such forms nearly always lie over their site's form at +1 in HSE06, even with the Fermi level at the conduction edge."], "atoms": [{"line": "O 1s of atom 120", "is": "the most changed O within 4 Å", "neighbours_(and_how_many_O_each_metal_has)": "Zn at 2.00 Å (4 O), In at 2.11 Å (5 O), Zn at 2.15 Å (4 O), In at 2.22 Å (5 O)", "from_the_defect_Å": 3.76, "in_the_perfect_film": "Zn at 1.95 Å (4 O), In at 2.06 Å (5 O), In at 2.12 Å (5 O)", "moved_from_there_Å": 0.22, "initial-state_shift_in_r²SCAN_eV": 0.38, "of_which_the_change_from_the_perfect_film_eV": 0.49, "shift_with_the_hole_eV": {"r²SCAN": 0.23, "LAK": 0.25, "HSE06": 0.24}}, {"line": "Zn 2p of atom 55", "is": "the nearest metal to an H on metal", "neighbours": "O at 1.94, 1.96 and 1.97 Å; H at 1.64 Å; nearest metal Zn at 2.89 Å", "from_the_defect_Å": 1.64, "in_the_perfect_film": "O at 1.97, 1.99, 2.00, 2.12 and 2.26 Å; nearest metal Zn at 2.81 Å", "moved_from_there_Å": 0.19, "initial-state_shift_in_r²SCAN_eV": 0.47, "of_which_the_change_from_the_perfect_film_eV": 0.6, "shift_with_the_hole_eV": {"r²SCAN": 0.11, "LAK": 0.05, "HSE06": 0.1}}, {"line": "In 3d of atom 19", "is": "a metal with a share of the trapped electrons", "neighbours": "O at 2.13, 2.17, 2.31 and 2.51 Å; nearest metal In at 2.84 Å", "from_the_defect_Å": 1.59, "in_the_perfect_film": "O at 2.07, 2.11, 2.17, 2.19 and 2.29 Å; nearest metal Ga at 3.17 Å", "moved_from_there_Å": 0.78, "s_electrons_gained_in_r²SCAN": 0.12, "initial-state_shift_in_r²SCAN_eV": 0.61, "of_which_the_change_from_the_perfect_film_eV": 0.23, "shift_with_the_hole_eV": {"r²SCAN": 0.02, "LAK": 0.02, "HSE06": 0.01}}, {"line": "In 3d of atom 39", "is": "a metal with a share of the trapped electrons", "neighbours": "O at 2.09, 2.09, 2.29 and 2.30 Å; nearest metal In at 2.84 Å", "from_the_defect_Å": 2.01, "in_the_perfect_film": "O at 2.06, 2.08, 2.08, 2.15 and 2.22 Å; nearest metal Zn at 3.20 Å", "moved_from_there_Å": 0.18, "s_electrons_gained_in_r²SCAN": 0.12, "initial-state_shift_in_r²SCAN_eV": 0.01, "of_which_the_change_from_the_perfect_film_eV": 0.34, "shift_with_the_hole_eV": {"r²SCAN": -0.52, "LAK": -0.56, "HSE06": -0.54}}], "other_atoms_within_4_Å": {"columns": "the atom (and its neighbours), its distance from the defect in Å, its initial-state shift in r²SCAN, and the change in that from the perfect film, in eV", "rows": ["Zn 64 (4 O and 1 H, was 4 O) 1.73 0.34 0.00", "O 90 (InGaZn2) 2.56 0.22 0.03", "O 141 (In2GaZn, was In2Zn2) 2.61 0.18 0.26", "O 96 (InGaZn2, was GaZn2) 2.74 0.03 -0.43", "O 147 (In4, was In3) 2.93 0.09 0.44", "O 142 (In2Zn) 2.96 0.01 0.04", "O 144 (In3Zn, was In3) 2.98 0.22 0.45", "O 161 (In4, was In4Zn) 3.00 -0.10 -0.46", "O 103 (In4) 3.03 0.32 0.11", "O 101 (InGaZn2) 3.06 0.16 0.37", "In 13 (6 O, was 5 O) 3.16 0.14 -0.03", "In 12 (6 O, was 5 O) 3.19 0.20 0.05", "O 74 (In2Zn2) 3.41 0.30 -0.12", "O 162 (In3Ga) 3.42 -0.11 0.20", "In 2 (6 O) 3.52 -0.38 -0.07", "Zn 69 (4 O) 3.53 0.17 -0.02", "O 125 (In4) 3.54 -0.29 -0.14", "Ga 47 (4 O, was 5 O) 3.56 -0.19 0.07", "O 83 (In3) 3.57 -0.76 -0.23", "O 105 (InGa2Zn, was InGa2) 3.63 0.01 0.12", "In 23 (5 O) 3.71 0.25 0.19", "O 164 (In2Zn2) 3.88 -0.22 0.06", "Zn 70 (4 O) 3.93 0.16 -0.05"]}, "initial-state_shifts_in_r²SCAN_of_the_cell's_95_O": {"mean_change_from_the_perfect_film_of_the_16_within_4_Å_eV": 0.07, "greatest_eV": {"here": 0.54, "at_the_same_sites_in_the_perfect_film": 0.65}, "number_over_+0.8_eV": {"here": 0, "at_the_same_sites_in_the_perfect_film": 0}}, "rough_addition_to_the_shifts_beside_the_defect_if_it_were_alone,_with_no_background_or_free_carriers,_as_a_point_charge_in_the_film's_calculated_static_permittivity_eV": -0.18, "mean_seconds_for_one_hole_on_16_vCPUs,_with_the_last_two_starting_from_r²SCAN's_orbitals": {"the start in PBEsol": 218, "r²SCAN": 352, "LAK": 406, "HSE06": 2425}, "run_times": ["r²SCAN ground state, with core levels and field gradients, in VASP, 2 runs (168 atoms): 566 to 766 s each on 16 vCPUs (AMD EPYC, Intel Xeon).", "single points with a core hole in r²SCAN, then LAK, then HSE06, in VASP, 4 runs (168 atoms): 2,513 to 4,946 s each on 16 vCPUs (AMD EPYC, Intel Xeon).", "LAK ground state, with core levels and field gradients, in VASP (168 atoms): 714 s on 16 vCPUs (Intel Xeon).", "HSE06 ground state, with core levels and field gradients, in VASP (168 atoms): 3,527 s on 16 vCPUs (Intel Xeon)."]}